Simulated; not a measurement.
{"formula": "RbCuPa2S5", "space_group": "I4/mcm", "property": "relaxed structure and formation energy", "method": {"name": "r²SCAN", "program": "dft", "known_error": "On compounds of Pa to Cm in our tests, with or without rVV10, it missed over 50 measured formation enthalpies by 0.07 to 0.08 eV per atom and 147 volumes by 2.2% on average. Its competing phases and elements may have used any of our builds. Put on one zero, their energies agreed within 0.13 meV per atom in nine of ten, but about one magnetic run in fifty ended in another state."}, "notes": ["A learned potential took the relaxation's first steps, and DFT finished it. No distortion of lower symmetry was looked for, except any that an order of spins or orbitals brings, so the crystal may be unstable against one.", "The hull is built from a list of measured and predicted phases of these elements, in the same method. Most of those were relaxed by a learned potential and then loosely by DFT, which in a few left the potential's cell as it was.", "In our tests the cohesive energies of 22 transition metals missed by 0.4 eV per atom on average, and a compound carries its elements' errors in proportion.", "In our tests the cohesive energies of Th to Cm missed by up to 1 eV per atom.", "A label such as S1 counts that element's sites, in the structure's order.", "The formation energy is relative to bcc Rb, fcc Cu, tetragonal Pa and orthorhombic S₈.", "Our list of phases has no other structure of this formula, so none was compared.", "Few compounds of Pa have been made, so a missing competing phase is likelier than usual.", "A partly filled 5f shell has several states in r²SCAN, and a calculation can end in one that is up to 0.1 eV per atom above the lowest, with another gap and another ranking of the magnetic orders.", "The moments on protactinium are the spins alone, without the orbital moment, which opposes the spin and is usually as large or larger. The real moments on protactinium, and their order, may be quite different, or they may vanish.", "Protactinium has no stable isotope, so this crystal is radioactive.", "r²SCAN can give a metal moments that are too large, or that the real one lacks, and can choose the wrong order."], "caution": "Some of these results are doubtful; see the notes after them.", "structure": {"cell": {"a": 7.669, "c": 13.659}, "sites": [["Rb", "4a", 0, 0, 0.25], ["Cu", "4b", 0, 0.5, 0.25], ["Pa", "8h", 0.1599, 0.6599, 0], ["S", "4c", 0, 0, 0], ["S", "16l", 0.1441, 0.6441, 0.3741]], "relaxed_in": "r²SCAN", "before_relaxation": {"source": "a calculated one from the Alexandria database", "space_group": "I4/mcm", "cell": {"a": 7.664, "c": 13.754}, "sites": [["Rb", "4a", 0, 0, 0.25], ["Cu", "4b", 0, 0.5, 0.25], ["Pa", "8h", 0.1609, 0.6609, 0], ["S", "4c", 0, 0, 0], ["S", "16l", 0.1428, 0.6428, 0.3761]]}}, "values": {"formation_energy_eV_per_atom": -1.622, "energy_above_hull_meV_per_atom": 46, "cohesive_energy_eV_per_atom": 5.2, "band_gap_eV": 0.0, "states_at_fermi_level_per_eV_per_atom": 0.19, "unenhanced_sommerfeld_coefficient_mJ_per_K2_per_mol_of_atoms": 0.46, "density_g_per_cm3": 6.38, "volume_Å3_per_atom": 22.32, "magnetic_order": "ferromagnetic", "kind_of_order_is_decided_in_this_method": false, "net_moment_μB_per_formula_unit": 1.99, "formation_energy_with_spin_orbit_eV_per_atom": -1.627, "band_gap_with_spin_orbit_eV": 0.0, "states_at_fermi_level_with_spin_orbit_per_eV_per_atom": null, "dimensions_of_bonding": 3, "is_polar": false, "nearest_neighbours_Å": {"Cu–S": 2.31, "Pa–S": 2.73, "Rb–S": 3.4}, "neighbours": {"Rb": "10 S (8 at 3.40 and 2 at 3.41 Å)", "Cu": "4 S at 2.31 Å [CuS₄, with angles of 85 and 123°]", "Pa": "8 S (2 at 2.73, 2 at 2.88 and 4 at 2.90 Å) and 1 Pa at 3.47 Å", "S1": "4 Pa at 2.88 Å and 2 Rb at 3.41 Å", "S2": "1 Cu at 2.31 Å, 3 Pa (1 at 2.73 and 2 at 2.90 Å) and 2 Rb at 3.40 Å"}, "shortest_distances_of_other_pairs_Å": {"Cu–Pa": 3.83, "Rb–Cu": 3.83}, "lowest_mixture_of_other_formulas": [{"formula": "RbCuPaS3", "space_group": "Cmcm", "share_of_atoms": 0.667, "formation_energy_eV_per_atom": -1.545, "structure_is_by_analogy": true}, {"formula": "PaS2", "space_group": "P-62m", "share_of_atoms": 0.333, "formation_energy_eV_per_atom": -1.915, "structure_is_by_analogy": true}], "energy_above_that_mixture_meV_per_atom": 46}, "notes_on_the_results": {"notes": ["The values with spin–orbit coupling rest on a further run, with no atom moved and the spins started along c. All the others leave it out. With Pa to Cm we haven't tested the coupling's effect on the formation energy against measurement, and it can differ much between functionals and between programs. The states vary steeply with energy near the Fermi level, so their average can be far from the density at that level itself.", "The states at the Fermi level are averaged over about 0.1 eV. Its bands overlap so little that this average may be what gives it most of them, so they and the Sommerfeld coefficient are only rough.", "Through its 4 S, Cu shares edges with 4 Pa, and corners with 4 Pa. Through its 8 S, Pa shares faces with 5 Pa, edges with 2 Cu, and corners with 2 Cu and 2 Pa. That count leaves out Rb.", "The magnetic order is undecided, since the lowest states are too close to rank with confidence.", "Any gap is under 0.05 eV, as the valence and conduction bands touch or nearly do. r²SCAN puts the filled 5f levels of protactinium too high and the empty ones too low, which can close a gap, and then makes its magnetic order unreliable.", "With spin–orbit coupling it has no gap, as the valence and conduction bands, of both spins together, overlap by at least 0.06 eV. Without it there is none, as they touch.", "Its bands, in r²SCAN, touch or overlap only slightly, and that functional can close a real gap."]}, "run_times": {"relaxation_and_ground_state": ["The learned potential PET-MAD, first guess at the structure, which DFT may not use (18 atoms): 15 s on 4 vCPUs (AMD EPYC).", "r²SCAN single point, 2 runs (18 atoms): 24 s (5×5×5 k-mesh, light settings) and 36 s (3×3×3 k-mesh, spin-polarised) on 4 vCPUs (Intel Xeon).", "r²SCAN single point, 14 runs (spin-polarised): from 13 s (18 atoms, 128 k-points, light settings) to 2.4 min (72 atoms, 32 k-points, light settings) on 16 vCPUs, summing to 14 min.", "r²SCAN relaxation (18 atoms, 5×5×5 k-mesh, spin-polarised, 7 steps): 47 s on 16 vCPUs (Intel Xeon).", "r²SCAN single point with band energies, 3 runs (18 atoms, 256 k-points, spin-polarised): from 41 s (bands at 7 k-points) to 71 s (bands at 70 k-points) on 16 vCPUs (Intel Xeon), summing to 2.6 min.", "r²SCAN single point with density of states (18 atoms, 75 k-points, 600-point k-mesh for the density of states, spin-polarised): 82 s on 16 vCPUs (Intel Xeon).", "r²SCAN+SOC single point with density of states (18 atoms, 75 k-points, 600-point k-mesh for the density of states): 2.1 min on 16 vCPUs (Intel Xeon).", "r²SCAN+SOC single point with band energies (18 atoms, 75 k-points, bands at 14 k-points): 57 s on 16 vCPUs (Intel Xeon).", "Together these used 6.0 vCPU-hours."]}}